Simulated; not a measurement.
{"title": "Electromigration barriers: the Si vacancy on MoSi2(112)", "crystal": {"formula": "MoSi2", "structure": "C11b", "space group": "I4/mmm (139)", "r²SCAN conventional cell's edges in Å, and its angles": [3.202, 3.202, 7.818, 90.0, 90.0, 90.0]}, "face": "A bare cut whose top atoms have shifted to the lowest form that was found within its own cell, 0.007 J/m² under the relaxed ideal cut in r²SCAN. The learned potentials PET-MAD and PET-OMat proposed such forms, and DFT relaxed their lowest few. Such a form can have a whole layer shifted, or two atoms exchanged. There was no search for a wider reconstruction or for segregation. It has Si outermost. The face was chosen before that search, among relaxed ideal cuts. Of this plane's 3 cuts this was the lowest in r²SCAN, at the exact composition. Those cuts are all between whole layers. A face with only part of its top layer wasn't among them, and can be lower.", "method": "Plane-wave PAW DFT, in a periodic slab of 168 atoms, 8.2 Å thick, with its lowest layers held, about 15 Å of vacuum and a dipole correction, at the perfect crystal's lattice at 0 K, with no spin–orbit coupling or zero-point energy. The learned potential PET-MAD proposed the starting structures, and gives none of the values. Structures and vibrations are r²SCAN's, without spin, with 0.25 eV of Gaussian smearing and k-points about 0.19 Å⁻¹ apart. Energies are single points on an interpolated mesh that is twice as fine, extrapolated from 0.15 eV of smearing to none, each with a search for lower electronic and magnetic states at 0.35 Å⁻¹. PBEsol and RPBE take those structures, scaled to their own volumes of the crystal. The smooth cutoff's middle is 450 eV in r²SCAN and 360 eV in the others. In our usual cell, of 70 sites, the defect came too near its own image, so the whole search was repeated in this wider one. Forms or routes that had seemed lower in a narrower cell were then tried in this one by DFT, where they fitted, which gave nothing lower by over 0.03 eV (in runs that aren't listed here). The runs below include every cell's, and our tests of size began from the usual cells. The chemical potentials come from a bulk cell of 300 sites. The vibrations of form 2 and the saddle of hop 3 were run separately, in 52 minutes on an H100, and aren't among its listed runs.", "lab_check": "This method missed its lab check. The main method differed from 11 measured barriers of a metal's own adatom, on faces of Al, Cu, Ir, Rh and W, by 22% on average (9 too high), and gave no value for 1 more. Our limit for passing is 20%. Vacancies, formation energies and compounds' faces are unchecked.", "our_tests": "In r²SCAN, on pure metals, larger slabs moved 47 defects' easiest barriers on average by 5% of their mean size (0.29 eV at most, and 8 by over 10%), their formation energies by 10% (0.22 eV, and 22), and 39 activation energies by 4% (0.28 eV, and 7). Denser k-points moved barriers and activation energies by under 1% on average, and δD's prefactor by up to twofold. Compounds' faces weren't tested so. A search can miss a lower form or route. ", "about": "As this defect travels it carries 1 Si atom the other way. A migration barrier is the highest saddle of the lowest route found on which the defect advances without end, over the lowest form that has the same atoms, which needn't lie on that route. How much it carries depends on its number too, so the activation energy adds its formation energy, with atoms taken from or given to the bulk. That is an effective energy at 300 °C, with the chemical potentials that the bulk's single defects set at the exact composition. δD is its number per area in equilibrium, with its vibrations' entropy, times its diffusion coefficient and an atom's volume, on a terrace with no steps or thermal expansion. Neither δD nor the activation energy is given where it forms for under 0.15 eV in this slab, since a face with so cheap a defect wouldn't stay in this form. Rates are from classical harmonic transition-state theory, with the forms in equilibrium with each other, and are poor for barriers under about 0.15 eV. All methods use r²SCAN's vibrations of all the free atoms, in which any mode under 1.0 THz counts as that, but for a saddle's unstable one. Diffusion is that of a walk on the listed hops. A hop with no prefactor of its own takes that of r²SCAN's limiting one, and a form with no vibrations of its own takes the entropy of r²SCAN's lowest. The walk's count of parallel paths can be threefold off. The temperatures stand for a working chip, an accelerated test and the hottest step in making its wiring, at zero pressure. The current's force isn't calculated here. Lengths are in Å, volumes in Å³, charges in e and moments in μB. Bader charges are rough, and are left out where the program found their basins unstable.", "search": {"about": "The potential tried hops of near atoms of either element into an empty site, and of two in a chain where one alone fell back. The defect had to stay within about 5 Å across, with at most three further misplaced atoms or empty sites, and no deeper than 1.6 Å. It sought no saddle over 7 eV. r²SCAN screened the likely hops by single points, and refined the lowest routes by climbing-image elastic bands.", "on the potential": {"forms": 40, "elastic bands": 174}, "in r²SCAN": {"single points": 41, "relaxations": 4, "elastic bands": 6}}, "effective formation energy of its lowest form, eV": {"r²SCAN": 0.9, "PBEsol": 0.86, "RPBE": 0.79, "spread": "0.11 eV, or 13% of their mean size"}, "supercell": [[9.0347, -13.584, 0.0], [9.0347, 13.584, 0.0], [0.0, 0.0, 24.0]], "top layers of the clean face, in r²SCAN": {"Si": {"mean Bader charge": -0.08}, "Mo": {"mean Bader charge": 0.2}}, "forms, with energies over each method's lowest": [{"form": 1, "energy, eV": {"r²SCAN": 0.0, "PBEsol": 0.0, "RPBE": 0.0}, "in r²SCAN": {"parts": [{"part": "Si vacancy", "site's depth under the top": 0.0, "neighbours": {"Si": "1 at 2.25, 1 at 2.30, 1 at 2.68, 1 at 2.76", "Mo": "1 at 2.54, 1 at 2.64"}, "neighbours in the perfect cell": {"Si": "1 at 2.42, 1 at 2.46, 1 at 2.72, 1 at 2.83", "Mo": "1 at 2.48, 1 at 2.59"}, "neighbours' mean Bader charges": {"Si": -0.13, "Mo": 0.2}}], "other atoms far off any site, with that distance": [["Si", 0.72]], "structure": {"elements, in order": "Si48Mo24Si71Mo24", "positions": [[3.3818, 2.264, 6.5], [2.2276, 0.0, 7.1685], [18.0685, 0.0, 8.4591], [3.3623, 2.264, 9.1276], [7.8992, -2.264, 6.5], [6.745, -4.528, 7.1685], [4.5165, -4.528, 8.4591], [7.8797, -2.264, 9.1276], [7.8992, 2.264, 6.5], [6.745, 0.0, 7.1685], [4.5165, 0.0, 8.4591], [7.8797, 2.264, 9.1276], [7.8992, 6.792, 6.5], [6.745, 4.528, 7.1685], [4.5165, 4.528, 8.4591], [7.8797, 6.792, 9.1276], [12.4165, -6.792, 6.5], [11.2623, -9.056, 7.1685], [9.0338, -9.056, 8.4591], [12.397, -6.792, 9.1276], [12.4165, -2.264, 6.5], [11.2623, -4.528, 7.1685], [9.0338, -4.528, 8.4591], [12.397, -2.264, 9.1276], [12.4165, 2.264, 6.5], [11.2623, 0.0, 7.1685], [9.0338, 0.0, 8.4591], [12.397, 2.264, 9.1276], [12.4165, 6.792, 6.5], [11.2623, 4.528, 7.1685], [9.0338, 4.528, 8.4591], [12.397, 6.792, 9.1276], [3.3818, -2.264, 6.5], [11.2623, 9.056, 7.1685], [9.0338, 9.056, 8.4591], [3.3623, -2.264, 9.1276], [7.8992, 11.32, 6.5], [6.745, 9.056, 7.1685], [13.5512, -4.528, 8.4591], [7.8797, 11.32, 9.1276], [7.8992, -11.32, 6.5], [15.7797, 0.0, 7.1685], [13.5512, 0.0, 8.4591], [7.8797, -11.32, 9.1276], [7.8992, -6.792, 6.5], [6.745, -9.056, 7.1685], [13.5512, 4.528, 8.4591], [7.8797, -6.792, 9.1276], [10.1481, -11.32, 7.8138], [2.248, 0.0, 9.7729], [5.6308, -2.264, 7.8138], [6.7654, -4.528, 9.7729], [5.6308, 2.264, 7.8138], [6.7654, 0.0, 9.7729], [5.6308, 6.792, 7.8138], [6.7654, 4.528, 9.7729], [10.1481, -6.792, 7.8138], [11.2827, -9.056, 9.7729], [10.1481, -2.264, 7.8138], [11.2827, -4.528, 9.7729], [10.1481, 2.264, 7.8138], [11.2827, 0.0, 9.7729], [10.1481, 6.792, 7.8138], [11.2827, 4.528, 9.7729], [10.1481, 11.32, 7.8138], [11.2827, 9.056, 9.7729], [14.6655, -2.264, 7.8138], [6.7654, 9.056, 9.7729], [14.6655, 2.264, 7.8138], [15.8001, 0.0, 9.7729], [5.6308, -6.792, 7.8138], [6.7654, -9.056, 9.7729], [10.1622, -11.3246, 10.4292], [18.056, -0.0005, 11.09], [2.2451, 0.0073, 12.4768], [10.1635, -11.3601, 13.1828], [7.922, -11.2576, 14.3051], [5.6351, -2.2629, 10.4242], [4.494, -4.5237, 11.0924], [6.7383, -4.542, 12.3122], [5.6357, -2.2517, 13.1811], [3.4005, -2.1179, 14.3593], [6.6547, -4.2051, 14.7364], [5.6331, 2.2558, 10.4226], [4.4786, 0.0015, 11.0954], [6.7264, -0.0163, 12.3104], [5.636, 2.2903, 13.1873], [3.3989, 2.1249, 14.3624], [6.6764, 0.3144, 14.7389], [5.6333, 6.7871, 10.4172], [4.4938, 4.5248, 11.0942], [6.7354, 4.5092, 12.3137], [5.633, 6.8084, 13.198], [12.4233, -6.8417, 14.3161], [6.6583, 4.833, 14.741], [10.1518, -6.7867, 10.4207], [9.0109, -9.0534, 11.0917], [11.2543, -9.0176, 12.3031], [10.1701, -6.797, 13.2218], [7.9219, -6.7221, 14.3133], [11.1703, -9.4669, 14.6883], [10.1513, -2.2648, 10.4227], [9.0096, -4.5261, 11.094], [11.2512, -4.5033, 12.3087], [10.1784, -2.2612, 13.2622], [7.9217, -2.1874, 14.308], [11.1977, -4.7395, 14.7372], [10.152, 2.2575, 10.4197], [9.0051, -0.0022, 11.0919], [11.2523, -0.0235, 12.3043], [10.1639, 2.2764, 13.205], [7.9197, 2.3367, 14.3102], [11.1986, 0.2264, 14.7309], [10.1519, 6.7858, 10.4184], [9.0093, 4.5238, 11.091], [11.2552, 4.5081, 12.3098], [10.1586, 6.8129, 13.1954], [7.9149, 6.8566, 14.3161], [11.1784, 4.8535, 14.7317], [10.1609, 11.3247, 10.4284], [9.0097, 9.0556, 11.0921], [11.2573, 9.0297, 12.3048], [10.1612, 11.3719, 13.1788], [7.9229, 11.3956, 14.3027], [11.1682, 9.4806, 14.6923], [14.6649, -2.2673, 10.4149], [13.5276, -4.5281, 11.0875], [6.7346, 9.0313, 12.3057], [14.6571, -2.2419, 13.1958], [12.3963, -2.2618, 14.311], [6.6599, 9.3787, 14.7215], [14.6663, 2.2598, 10.4165], [13.5326, 0.0011, 11.0917], [15.7918, -0.01, 12.3216], [14.6782, 2.2778, 13.1998], [12.4282, 2.3157, 14.3101], [15.699, 0.2994, 14.7538], [5.6345, -6.7956, 10.4192], [13.5268, 4.5252, 11.0906], [6.7375, -9.0704, 12.308], [5.6427, -6.7672, 13.1965], [12.4391, 6.8666, 14.3178], [6.6577, -8.7468, 14.7295], [3.3821, 2.2758, 11.7362], [17.9699, 0.011, 13.5956], [7.8901, -2.2636, 11.7362], [4.4621, -4.5302, 13.6428], [7.8922, 2.267, 11.7355], [4.5143, -0.0035, 13.6316], [7.8889, 6.7888, 11.735], [4.4623, 4.5276, 13.6427], [12.4094, -6.7898, 11.7296], [8.9716, -9.0345, 13.6378], [12.4091, -2.2648, 11.7246], [8.9788, -4.521, 13.6394], [12.405, 2.2635, 11.7322], [8.9822, 0.0065, 13.6376], [12.4075, 6.7898, 11.7346], [8.9829, 4.5288, 13.6395], [3.3801, -2.2762, 11.7367], [8.9746, 9.0472, 13.6402], [7.8868, 11.3139, 11.7287], [13.5007, -4.5301, 13.6309], [7.8877, -11.3078, 11.7236], [13.5029, -0.0004, 13.6296], [7.8864, -6.7856, 11.7329], [13.4964, 4.5269, 13.6407]]}}}, {"form": 2, "energy, eV": {"r²SCAN": 0.06, "PBEsol": 0.08, "RPBE": 0.06}, "in r²SCAN": {"parts": [{"part": "Si vacancy", "site's depth under the top": 0.4}], "other atoms far off any site, with that distance": [["Si", 1.38], ["Si", 0.77]], "its vibrations' entropy over form 1's, in k": 0.7, "its share of these defects at 300 °C": 0.4}}, {"form": 3, "energy, eV": {"r²SCAN": 0.88, "PBEsol": 0.96, "RPBE": 0.81}, "in r²SCAN": {"parts": [{"part": "Si vacancy", "site's depth under the top": 0.4}, {"part": "Si vacancy", "site's depth under the top": 0.0}, {"part": "Si adatom", "height over the top": 0.48, "straight beneath": "Si, 2.3 down", "neighbours": {"Si": "1 at 2.32, 1 at 2.53, 1 at 2.59", "Mo": "1 at 2.88, 1 at 2.92"}}], "the parts' distances from each other": [4.14, 2.2, 2.88], "other atoms far off any site, with that distance": [["Si", 1.37], ["Si", 0.76], ["Si", 0.72], ["Si", 0.61]]}}], "hops, with energies likewise": [{"hop": 1, "from form": 2, "to form": 1, "moves": ["Si goes 1.49 Å, from off the sites to Si's site"], "saddle, eV": {"r²SCAN": 0.22, "PBEsol": 0.21, "RPBE": 0.19}, "r²SCAN Vineyard prefactor from form 1, THz": 2.8}, {"hop": 2, "from form": 1, "to form": 2, "moves": ["Si goes 1.53 Å"], "saddle, eV": {"r²SCAN": 0.24, "PBEsol": 0.22, "RPBE": 0.2}, "r²SCAN Vineyard prefactor from form 1, THz": 3.9}, {"hop": 3, "from form": 1, "to form": 3, "moves": ["Si goes 2.2 Å, from Si's site to off the sites", "Si goes 1.36 Å, from Si's site to off the sites"], "saddle, eV": {"r²SCAN": 0.93, "PBEsol": 0.95, "RPBE": 0.84}, "r²SCAN Vineyard prefactor from form 1, THz": 23.0}, {"hop": 4, "from form": 2, "to form": 3, "moves": ["Si goes 2.85 Å, from Si's site to off the sites"], "saddle, eV": {"r²SCAN": 1.04, "PBEsol": 1.11, "RPBE": 0.94}, "r²SCAN Vineyard prefactor from form 1, THz": 33.0}], "directions": {"along [11-1]": {"the hops in one period of r²SCAN's route, each in some orientation and sense": [4, 3, 2], "limiting hop": {"r²SCAN": 4, "PBEsol": 4, "RPBE": 4}, "migration barrier, eV": {"r²SCAN": 1.04, "PBEsol": 1.11, "RPBE": 0.94, "spread": "0.17 eV, or 17% of their mean size"}, "activation energy, with its formation, eV": {"r²SCAN": 1.94, "PBEsol": 1.97, "RPBE": 1.72, "spread": "0.25 eV, or 13% of their mean size"}, "rates": {"r²SCAN unstable mode, i THz": 3.3, "r²SCAN Vineyard prefactor from form 1, in the fixed cell, THz": 33.0, "log10 of the passages over one such saddle each way, per second, over the number of defects in the lowest form": {"100 °C": {"r²SCAN": -0.5, "PBEsol": -1.4, "RPBE": 0.9, "spread": 2.3}, "300 °C": {"r²SCAN": 4.4, "PBEsol": 3.8, "RPBE": 5.3, "spread": 1.5}, "400 °C": {"r²SCAN": 5.7, "PBEsol": 5.2, "RPBE": 6.5, "spread": 1.3}}}, "log10 of the defect's own diffusion coefficient at 300 °C, in cm²/s": {"r²SCAN": -10.6, "PBEsol": -11.1, "RPBE": -9.7}, "log10 of δD, in cm³/s": {"100 °C": {"r²SCAN": -34.9, "PBEsol": -35.3, "RPBE": -32.0, "spread": 3.3}, "300 °C": {"r²SCAN": -25.8, "PBEsol": -26.1, "RPBE": -24.0, "spread": 2.1}, "400 °C": {"r²SCAN": -23.3, "PBEsol": -23.5, "RPBE": -21.7, "spread": 1.8}}, "limiting saddle, in r²SCAN": {"moving atoms": [{"element": "Si", "off the straight line": 0.19, "neighbours": {"Si": "2 at 2.40, 1 at 2.89", "Mo": "1 at 2.58"}, "Bader charge": 0.0}], "structure": {"elements, in order": "Si48Mo24Si71Mo24", "positions": [[3.3818, 2.264, 6.5], [2.2276, 0.0, 7.1685], [18.0685, 0.0, 8.4591], [3.3623, 2.264, 9.1276], [7.8992, -2.264, 6.5], [6.745, -4.528, 7.1685], [4.5165, -4.528, 8.4591], [7.8797, -2.264, 9.1276], [7.8992, 2.264, 6.5], [6.745, 0.0, 7.1685], [4.5165, 0.0, 8.4591], [7.8797, 2.264, 9.1276], [7.8992, 6.792, 6.5], [6.745, 4.528, 7.1685], [4.5165, 4.528, 8.4591], [7.8797, 6.792, 9.1276], [12.4165, -6.792, 6.5], [11.2623, -9.056, 7.1685], [9.0338, -9.056, 8.4591], [12.397, -6.792, 9.1276], [12.4165, -2.264, 6.5], [11.2623, -4.528, 7.1685], [9.0338, -4.528, 8.4591], [12.397, -2.264, 9.1276], [12.4165, 2.264, 6.5], [11.2623, 0.0, 7.1685], [9.0338, 0.0, 8.4591], [12.397, 2.264, 9.1276], [12.4165, 6.792, 6.5], [11.2623, 4.528, 7.1685], [9.0338, 4.528, 8.4591], [12.397, 6.792, 9.1276], [3.3818, -2.264, 6.5], [11.2623, 9.056, 7.1685], [9.0338, 9.056, 8.4591], [3.3623, -2.264, 9.1276], [7.8992, 11.32, 6.5], [6.745, 9.056, 7.1685], [13.5512, -4.528, 8.4591], [7.8797, 11.32, 9.1276], [7.8992, -11.32, 6.5], [15.7797, 0.0, 7.1685], [13.5512, 0.0, 8.4591], [7.8797, -11.32, 9.1276], [7.8992, -6.792, 6.5], [6.745, -9.056, 7.1685], [13.5512, 4.528, 8.4591], [7.8797, -6.792, 9.1276], [10.1481, -11.32, 7.8138], [2.248, 0.0, 9.7729], [5.6308, -2.264, 7.8138], [6.7654, -4.528, 9.7729], [5.6308, 2.264, 7.8138], [6.7654, 0.0, 9.7729], [5.6308, 6.792, 7.8138], [6.7654, 4.528, 9.7729], [10.1481, -6.792, 7.8138], [11.2827, -9.056, 9.7729], [10.1481, -2.264, 7.8138], [11.2827, -4.528, 9.7729], [10.1481, 2.264, 7.8138], [11.2827, 0.0, 9.7729], [10.1481, 6.792, 7.8138], [11.2827, 4.528, 9.7729], [10.1481, 11.32, 7.8138], [11.2827, 9.056, 9.7729], [14.6655, -2.264, 7.8138], [6.7654, 9.056, 9.7729], [14.6655, 2.264, 7.8138], [15.8001, 0.0, 9.7729], [5.6308, -6.792, 7.8138], [6.7654, -9.056, 9.7729], [10.148, -11.3215, 10.3751], [18.0393, -0.0162, 11.0798], [2.2211, -0.1121, 12.32], [9.985, -11.3311, 12.9321], [7.8545, -11.3299, 14.2952], [5.6385, -2.2693, 10.4235], [4.4986, -4.5396, 11.0902], [6.743, -4.5527, 12.3107], [5.6499, -2.2552, 13.2055], [3.419, -2.202, 14.3499], [6.6667, -4.2367, 14.7279], [5.6274, 2.2713, 10.3981], [4.4934, -0.0013, 11.092], [6.7381, -0.0122, 12.3335], [5.5873, 2.2373, 13.0232], [2.3289, 0.9651, 14.4715], [6.6138, 0.3152, 14.7897], [5.6452, 6.7882, 10.4374], [4.5094, 4.514, 11.1011], [6.7673, 4.5272, 12.4577], [5.658, 6.7369, 13.2172], [12.4711, -6.9061, 14.3478], [5.8696, 3.0634, 15.2591], [10.1581, -6.7814, 10.4256], [9.0101, -9.0445, 11.0838], [11.2813, -8.9558, 12.3369], [10.1683, -6.8344, 13.2612], [7.9241, -6.7737, 14.3098], [11.3933, -10.1029, 14.4545], [10.1512, -2.2561, 10.426], [9.0118, -4.5252, 11.0976], [11.2554, -4.4986, 12.309], [10.1623, -2.2647, 13.2257], [7.9263, -2.2092, 14.3199], [11.2054, -4.8683, 14.7117], [10.1524, 2.2697, 10.4219], [9.0001, 0.0083, 11.1052], [11.2487, 0.0237, 12.308], [10.196, 2.267, 13.2144], [7.9651, 2.3741, 14.2908], [11.1929, -0.189, 14.7385], [10.1517, 6.7847, 10.4264], [9.0012, 4.532, 11.0947], [11.2475, 4.5175, 12.3108], [10.1753, 6.8125, 13.2104], [7.9603, 6.6768, 14.3598], [11.2339, 4.683, 14.7504], [10.1572, 11.3064, 10.4267], [9.0122, 9.0506, 11.0964], [11.2535, 9.034, 12.3089], [10.1742, 11.3486, 13.278], [7.9295, 11.2845, 14.3132], [11.1918, 9.3501, 14.7213], [14.6706, -2.2576, 10.4245], [13.5319, -4.5178, 11.0942], [6.7384, 9.0853, 12.3048], [14.681, -2.2662, 13.2163], [12.4246, -2.3014, 14.3133], [6.6642, 8.6876, 14.6901], [14.648, 2.2654, 10.4004], [13.531, 0.0011, 11.0943], [15.7793, 0.0167, 12.3158], [14.6731, 2.2621, 13.2517], [12.4215, 2.2672, 14.3135], [15.7416, -0.2023, 14.739], [5.6371, -6.7987, 10.4227], [13.5284, 4.5287, 11.0928], [6.7513, -9.0717, 12.3144], [5.6506, -6.7934, 13.2145], [12.4332, 6.83, 14.3062], [6.7218, -8.9133, 14.7437], [3.3384, 2.2515, 11.7977], [18.0245, 0.0205, 13.6054], [7.8923, -2.257, 11.7405], [4.4718, -4.5391, 13.6337], [7.8763, 2.2616, 11.7124], [4.4943, -0.0594, 13.6273], [7.8937, 6.796, 11.7392], [4.4866, 4.5162, 13.6322], [12.4193, -6.7722, 11.7342], [8.9962, -9.0891, 13.6049], [12.4014, -2.254, 11.7314], [8.987, -4.5211, 13.6437], [12.4056, 2.2621, 11.728], [8.9417, 0.0424, 13.6844], [12.4098, 6.7913, 11.73], [9.0495, 4.5302, 13.6296], [3.3821, -2.2846, 11.7282], [8.9811, 9.0495, 13.6375], [7.8908, 11.3151, 11.7234], [13.4994, -4.5094, 13.6363], [7.8615, -11.3228, 11.6885], [13.4992, -0.0028, 13.6286], [7.8949, -6.7872, 11.7253], [13.5135, 4.5298, 13.6266]]}}}, "across [11-1]": {"the hops in one period of r²SCAN's route, each in some orientation and sense": [2, 1], "limiting hop": {"r²SCAN": 2, "PBEsol": 2, "RPBE": 2}, "migration barrier, eV": {"r²SCAN": 0.24, "PBEsol": 0.22, "RPBE": 0.2, "spread": "0.04 eV, or 18% of their mean size"}, "activation energy, with its formation, eV": {"r²SCAN": 1.14, "PBEsol": 1.09, "RPBE": 0.99, "spread": "0.15 eV, or 14% of their mean size"}, "rates": {"r²SCAN unstable mode, i THz": 3.1, "r²SCAN Vineyard prefactor from form 1, in the fixed cell, THz": 3.9, "log10 of the passages over one such saddle each way, per second, over the number of defects in the lowest form": {"100 °C": {"r²SCAN": 9.3, "PBEsol": 9.6, "RPBE": 9.9, "spread": 0.6}, "300 °C": {"r²SCAN": 10.5, "PBEsol": 10.6, "RPBE": 10.8, "spread": 0.3}, "400 °C": {"r²SCAN": 10.8, "PBEsol": 10.9, "RPBE": 11.1, "spread": 0.3}}}, "log10 of the defect's own diffusion coefficient at 300 °C, in cm²/s": {"r²SCAN": -4.7, "PBEsol": -4.5, "RPBE": -4.4}, "log10 of δD, in cm³/s": {"100 °C": {"r²SCAN": -25.3, "PBEsol": -24.6, "RPBE": -23.3, "spread": 2.0}, "300 °C": {"r²SCAN": -19.9, "PBEsol": -19.5, "RPBE": -18.7, "spread": 1.2}, "400 °C": {"r²SCAN": -18.5, "PBEsol": -18.1, "RPBE": -17.4, "spread": 1.1}}, "limiting saddle, in r²SCAN": {"moving atoms": [{"element": "Si", "off the straight line": 0.03, "neighbours": {"Si": "1 at 2.40, 1 at 2.43, 1 at 2.63, 1 at 3.02", "Mo": "1 at 2.44, 1 at 2.74"}, "Bader charge": -0.11}], "structure": {"elements, in order": "Si48Mo24Si71Mo24", "positions": [[3.3818, 2.264, 6.5], [2.2276, 0.0, 7.1685], [18.0685, 0.0, 8.4591], [3.3623, 2.264, 9.1276], [7.8992, -2.264, 6.5], [6.745, -4.528, 7.1685], [4.5165, -4.528, 8.4591], [7.8797, -2.264, 9.1276], [7.8992, 2.264, 6.5], [6.745, 0.0, 7.1685], [4.5165, 0.0, 8.4591], [7.8797, 2.264, 9.1276], [7.8992, 6.792, 6.5], [6.745, 4.528, 7.1685], [4.5165, 4.528, 8.4591], [7.8797, 6.792, 9.1276], [12.4165, -6.792, 6.5], [11.2623, -9.056, 7.1685], [9.0338, -9.056, 8.4591], [12.397, -6.792, 9.1276], [12.4165, -2.264, 6.5], [11.2623, -4.528, 7.1685], [9.0338, -4.528, 8.4591], [12.397, -2.264, 9.1276], [12.4165, 2.264, 6.5], [11.2623, 0.0, 7.1685], [9.0338, 0.0, 8.4591], [12.397, 2.264, 9.1276], [12.4165, 6.792, 6.5], [11.2623, 4.528, 7.1685], [9.0338, 4.528, 8.4591], [12.397, 6.792, 9.1276], [3.3818, -2.264, 6.5], [11.2623, 9.056, 7.1685], [9.0338, 9.056, 8.4591], [3.3623, -2.264, 9.1276], [7.8992, 11.32, 6.5], [6.745, 9.056, 7.1685], [13.5512, -4.528, 8.4591], [7.8797, 11.32, 9.1276], [7.8992, -11.32, 6.5], [15.7797, 0.0, 7.1685], [13.5512, 0.0, 8.4591], [7.8797, -11.32, 9.1276], [7.8992, -6.792, 6.5], [6.745, -9.056, 7.1685], [13.5512, 4.528, 8.4591], [7.8797, -6.792, 9.1276], [10.1481, -11.32, 7.8138], [2.248, 0.0, 9.7729], [5.6308, -2.264, 7.8138], [6.7654, -4.528, 9.7729], [5.6308, 2.264, 7.8138], [6.7654, 0.0, 9.7729], [5.6308, 6.792, 7.8138], [6.7654, 4.528, 9.7729], [10.1481, -6.792, 7.8138], [11.2827, -9.056, 9.7729], [10.1481, -2.264, 7.8138], [11.2827, -4.528, 9.7729], [10.1481, 2.264, 7.8138], [11.2827, 0.0, 9.7729], [10.1481, 6.792, 7.8138], [11.2827, 4.528, 9.7729], [10.1481, 11.32, 7.8138], [11.2827, 9.056, 9.7729], [14.6655, -2.264, 7.8138], [6.7654, 9.056, 9.7729], [14.6655, 2.264, 7.8138], [15.8001, 0.0, 9.7729], [5.6308, -6.792, 7.8138], [6.7654, -9.056, 9.7729], [10.1636, -11.3229, 10.404], [18.0476, -0.0064, 11.0863], [2.2387, -0.0426, 12.4256], [10.0524, -11.334, 13.0365], [7.8792, -11.2603, 14.3026], [5.6366, -2.265, 10.4233], [4.4956, -4.5312, 11.0899], [6.7427, -4.5487, 12.3098], [5.6553, -2.2735, 13.179], [3.4268, -2.1744, 14.3571], [6.6627, -4.2306, 14.7349], [5.6326, 2.2594, 10.4361], [4.4838, 0.001, 11.0903], [6.7335, -0.0076, 12.3059], [5.5875, 2.2843, 13.2416], [2.884, 1.579, 14.388], [6.6728, 0.2575, 14.7318], [5.6354, 6.7889, 10.4205], [4.4965, 4.5254, 11.1001], [6.737, 4.5081, 12.3197], [5.6426, 6.8087, 13.2065], [12.4405, -6.8368, 14.3313], [6.6601, 4.7964, 14.7477], [10.1564, -6.7826, 10.4239], [9.011, -9.047, 11.091], [11.2685, -8.9843, 12.3068], [10.1772, -6.8068, 13.2476], [7.9329, -6.7364, 14.3147], [11.2491, -9.6793, 14.6132], [10.1526, -2.2636, 10.4228], [9.012, -4.5262, 11.0948], [11.2537, -4.496, 12.3073], [10.1771, -2.2604, 13.2575], [7.9242, -2.1989, 14.3111], [11.1944, -4.7961, 14.7245], [10.1493, 2.2595, 10.4219], [9.0057, 0.0001, 11.0938], [11.2524, -0.0177, 12.3029], [10.166, 2.2732, 13.2136], [7.9006, 2.3346, 14.2971], [11.2107, 0.1686, 14.7326], [10.1521, 6.786, 10.42], [9.0069, 4.5248, 11.0935], [11.2537, 4.5094, 12.3095], [10.1592, 6.8086, 13.2012], [7.9121, 6.8519, 14.3168], [11.1862, 4.8214, 14.7358], [10.1609, 11.3188, 10.4302], [9.0107, 9.0561, 11.094], [11.2573, 9.0345, 12.3063], [10.171, 11.368, 13.2283], [7.9207, 11.3963, 14.302], [11.1818, 9.4203, 14.7096], [14.6684, -2.2653, 10.4175], [13.5317, -4.5226, 11.0879], [6.7379, 9.0353, 12.3068], [14.663, -2.2435, 13.1977], [12.3955, -2.2653, 14.3107], [6.6695, 9.3421, 14.7276], [14.6564, 2.2605, 10.4063], [13.5341, 0.0014, 11.0919], [15.7944, -0.0019, 12.3257], [14.6736, 2.2732, 13.2084], [12.4225, 2.3046, 14.3127], [15.7124, 0.2318, 14.7661], [5.6358, -6.7977, 10.4196], [13.5268, 4.5252, 11.0928], [6.7408, -9.0707, 12.3102], [5.6483, -6.7794, 13.1992], [12.4365, 6.8542, 14.3129], [6.6776, -8.7783, 14.735], [3.3683, 2.2704, 11.7764], [17.9828, 0.0195, 13.5993], [7.8925, -2.2643, 11.735], [4.468, -4.5409, 13.6377], [7.8855, 2.2661, 11.7394], [4.5219, -0.0535, 13.6177], [7.8919, 6.7915, 11.736], [4.4799, 4.5802, 13.6372], [12.4122, -6.7778, 11.728], [8.9865, -9.057, 13.6365], [12.4103, -2.2619, 11.7244], [8.9785, -4.5185, 13.6393], [12.402, 2.2631, 11.7318], [8.9804, 0.0072, 13.643], [12.4072, 6.7887, 11.7334], [8.9875, 4.5272, 13.6433], [3.3801, -2.2788, 11.7353], [8.981, 9.0488, 13.6427], [7.8904, 11.3161, 11.7295], [13.5071, -4.5204, 13.6303], [7.8773, -11.3097, 11.7088], [13.5082, -0.0002, 13.6266], [7.8917, -6.7885, 11.7305], [13.5002, 4.5261, 13.6401]]}}}}, "in a cell of 70 sites, which isn't used": {"effective formation energy, eV": {"r²SCAN": 1.0, "PBEsol": 0.95, "RPBE": 0.86}, "migration barrier, eV": {"along [11-1]": {"r²SCAN": 1.04, "PBEsol": 1.24, "RPBE": 1.08}, "across [11-1]": {"r²SCAN": 0.29, "PBEsol": 0.29, "RPBE": 0.26}}}, "in a cell of 126 sites, which isn't used": {"effective formation energy, eV": {"r²SCAN": 0.93, "PBEsol": 0.92, "RPBE": 0.83}, "migration barrier, eV": {"along [11-1]": {"r²SCAN": 1.09, "PBEsol": 1.14, "RPBE": 0.99}, "across [11-1]": {"r²SCAN": 0.29, "PBEsol": 0.25, "RPBE": 0.23}}}, "for reference, copper's vacancy on (111), calculated alike": {"migration barrier, eV": {"r²SCAN": 0.74, "PBEsol": 0.75, "RPBE": 0.63}, "activation energy, with its formation, eV": {"r²SCAN": 1.61, "PBEsol": 1.68, "RPBE": 1.35}}, "doubts": ["No wider cell was run, for its cost.", "Some of these results are doubtful; see the notes after them."], "notes_on_the_results": {"doubts": ["Its lowest form, or one on its route, disturbs atoms half a cell apart, and so feels its own image. A larger cell could change its energies by more than in our tests. ", "In r²SCAN the Si adatom on (112) forms for under 0.15 eV, so in equilibrium this face wouldn't stay in this form.", "This crystal has few states at its Fermi level, so its defects' energies settle slowly with the cell. "]}, "run_times": ["r²SCAN relaxation of the crystal, and its stresses in each functional, in the DFT code (3 atoms): 75 s on 16 vCPUs (AMD EPYC).", "r²SCAN relaxation of the clean face in the DFT code (14 atoms): 7 s on 16 vCPUs (AMD EPYC).", "r²SCAN relaxation, 4 runs (70 to 167 atoms): 121 to 1,111 s each on 16 vCPUs (AMD EPYC, Intel Xeon, Intel Xeon Platinum 8259CL).", "r²SCAN single point, with a search for lower electronic states, in the DFT code, 36 runs (69 to 168 atoms): 24 to 54 s each on one H100.", "PBEsol single point, with a search for lower electronic states, in the DFT code, 37 runs (69 to 168 atoms): 12 to 26 s each on one H100.", "RPBE single point, with a search for lower electronic states, in the DFT code, 37 runs (69 to 168 atoms): 13 to 27 s each on one H100.", "r²SCAN vibrations in the DFT code, 3 runs (70 to 168 atoms): 60 to 133 s each on one H100.", "search for forms and paths on a learned potential, 3 runs (69 to 167 atoms): 1,712 to 3,388 s each on 16 vCPUs (AMD EPYC).", "r²SCAN single points on proposed structures in the DFT code, 13 runs (69 to 167 atoms): 90 to 1,061 s each on 16 vCPUs (AMD EPYC, Intel Xeon, Intel Xeon 6975P-C).", "r²SCAN relaxation, 23 runs (69 to 168 atoms): 10 to 29 s each on one H100.", "r²SCAN climbing-image elastic band in the DFT code, 37 runs (69 to 167 atoms): 20 to 98 s each on one H100.", "r²SCAN climbing-image elastic band in the DFT code, 3 runs (69 to 167 atoms): 398 to 1,631 s each on 16 vCPUs (AMD EPYC, Intel Xeon).", "r²SCAN vibrations, for some of the atoms, in the DFT code, 25 runs (69 to 167 atoms): 1,373 to 34,374 s each on 16 vCPUs (AMD EPYC, AMD EPYC 9755, Intel Xeon, Intel Xeon 6975P-C).", "r²SCAN vibrations, for some of the atoms, in the DFT code, 28 runs (69 to 167 atoms): 74 to 282 s each on one H100.", "r²SCAN single point, with a search for lower electronic states, in the DFT code, 4 runs (69 atoms): 331 to 1,154 s each on 16 vCPUs (AMD EPYC 9R45, Intel Xeon, Intel Xeon 6975P-C).", "RPBE single point, with a search for lower electronic states, in the DFT code, 3 runs (69 atoms): 71 to 396 s each on 16 vCPUs (AMD EPYC, Intel Xeon).", "PBEsol single point, with a search for lower electronic states, in the DFT code, 3 runs (69 atoms): 69 to 139 s each on 16 vCPUs (AMD EPYC, Intel Xeon).", "r²SCAN single points on proposed structures in the DFT code, 11 runs (125 to 167 atoms): 16 to 25 s each on one H100.", "r²SCAN single point, with a search for lower electronic states, in the DFT code, in which at least one calculation stopped for want of memory, 7 runs (167 atoms): 582 to 1,393 s each on 16 vCPUs (AMD EPYC, Intel Xeon).", "PBEsol single point, with a search for lower electronic states, in the DFT code, in which at least one calculation stopped for want of memory, 7 runs (167 atoms): 202 to 226 s each on 16 vCPUs (AMD EPYC).", "RPBE single point, with a search for lower electronic states, in the DFT code, in which at least one calculation stopped for want of memory, 6 runs (167 atoms): 205 to 743 s each on 16 vCPUs (AMD EPYC, Intel Xeon).", "search for forms and paths on a learned potential (167 atoms): 2,698 s on 32 vCPUs (AMD EPYC)."]}